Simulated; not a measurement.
{"formula": "YCr2SiC", "space_group": "Cmcm", "property": "Bader charges", "method": {"name": "r²SCAN, with Bader's analysis of the density", "program": "our DFT code", "known_error": "In our tests on over 100 crystals, our DFT code's and VASP's mean charges of an element differed by 0.01 e in the median, and by about 0.3 e at most, in perchlorates, where our DFT code's match a calculation with all the electrons."}, "notes": ["A Bader charge is not an oxidation state: in a salt it's usually smaller, and in an alloy it also counts how the atoms share the space.", "Our own script averages the atoms' charges, and gives any maximum of the density on a bond between two like atoms of a non-metal or metalloid to those atoms.", "Electrons between the atoms, as in an electride, count as an atom's unless the density has a maximum there.", "The remaining notes are on the crystal's structure and ground state.", "r²SCAN puts the magnetic metals Cr, Fe and Co too low in energy beside many of their compounds, so one that has been made can seem unstable, most of all where that element is among its competing phases.", "r²SCAN can give a metal moments that are too large, or that the real one lacks, and can choose the wrong order."], "structure": {"cell": {"a": 3.842, "b": 10.769, "c": 7.176}, "sites": [["Y", "4c", 0, 0.4602, 0.25], ["Cr", "8f", 0, 0.1687, 0.0642], ["Si", "4c", 0, 0.7369, 0.25], ["C", "4a", 0, 0, 0]], "relaxed_in": "r²SCAN", "starting_structure": "a calculated one, made by putting other elements into a structure from the Materials Project or the Crystallography Open Database and relaxing it with the learned potential PET-OMat"}, "values": {"mean_charges_e": {"Y": 1.82, "Cr": 0.6, "Si": -1.33, "C": -1.69}, "mean_basin_volumes_Å3": {"Y": 14.3, "Cr": 12.2, "Si": 20.3, "C": 15.2}}, "ground_state": {"method": "r²SCAN", "program": "our DFT code", "energy_above_hull_meV_per_atom": 1, "magnetic_order": "antiferromagnetic"}, "run_times": {"this_property": ["Our DFT code, r²SCAN single point with Bader charges (20 atoms, 300 k-points, spin-polarised): 34 s on 16 vCPUs (AMD EPYC)."]}}